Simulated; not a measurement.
{"formula": "MgMo3S4", "space_group": "P-1", "property": "point defect", "of": {"defect": "O on S's site", "site": ["S", "2i", 0.402, 0.2061, 0.1441]}, "method": {"name": "r²SCAN supercell at one k-point, searched from several starting structures in PBEsol, corrected for its size, and set against HSE06's band edges", "program": "VASP 6.6.1, with our DFT code for the band edges and the permittivity, and pydefect 0.10.1 for the correction"}, "notes": ["O₂ is taken as no richer than at 1000 K and 1 bar, and all else is at 0 K.", "The remaining notes are on the crystal's structure and ground state.", "The gap in r²SCAN is typically 20 to 30% too narrow, by our tests."], "caution": "Some of these results are doubtful; see the notes after them.", "structure": {"cell": {"a": 6.691, "b": 6.627, "c": 6.571, "alpha": 98.09, "beta": 90.94, "gamma": 100.07}, "sites": [["Mg", "2i", 0.1026, 0.291, -0.0169], ["Mo", "2i", 0.2359, 0.0313, 0.4164], ["Mo", "2i", 0.3962, 0.7282, 0.5411], ["Mo", "2i", 0.4562, 0.0957, 0.7694], ["S", "2i", 0.1128, 0.8767, 0.7312], ["S", "2i", 0.2101, 0.673, 0.2027], ["S", "2i", 0.2894, 0.3616, 0.636], ["S", "2i", 0.402, 0.2061, 0.1441]], "relaxed_in": "r²SCAN", "starting_structure": "a calculated one from the Materials Project"}, "values": {"host_band_gap_eV": 1.89, "stable_charges": [0], "transition_levels": [], "formation_energy_with_fermi_level_at_valence_band_top_eV": {"0": 1.2, "-1": 3.25, "-2": 5.56}, "formation_energy_with_fermi_level_in_mid_gap_eV": 1.2, "growth_for_these_energies": {"favours_the_defect": "most", "chemical_potentials_from_elements_at_0_K_eV": {"O": -3.93, "S": -1.47}, "in_equilibrium_with": ["elemental Mo", "solid MgO from the Materials Project", "solid MoS₂ from the Materials Project"]}}, "ground_state": {"method": "r²SCAN", "program": "our DFT code", "energy_above_hull_meV_per_atom": 0, "magnetic_order": "none"}, "notes_on_the_results": {"notes": ["Charges from +2 to −2 were calculated, in a supercell of 48 atoms whose images lie 9.5 Å apart. There, at one mean-value k-point, away from Γ, VASP relaxed 18 defect structures with PBEsol, and then, with r²SCAN, the best at each charge that the defect held. A relaxation stops, often at its first step in the second functional, once it is predicted to gain under 4 meV more in the first or 8 meV in the second, and that gain is counted. One that runs out of steps may have up to 50 meV left. The size correction (after Kumagai and Oba) uses a static permittivity of 15 to 26 by axis. Of three sites it is on the one that is lowest at a charge of 0, by 0.20 and 0.39 eV in PBEsol. Its other charges were started only there, and on another site its levels may differ. Of the four sites that S has, only three were calculated.", "Aligned by the mean electrostatic potential, HSE06's valence-band top lies 0.37 eV below r²SCAN's, and its conduction-band bottom 0.19 eV above r²SCAN's, whose gap is 1.33 eV with the supercell's settings. Unless it is said below, a deep level stays put while those edges move, so its depth changes by that edge's shift.", "The defect is neutral at every Fermi level, with no level in the gap. No negative state was found to be stable in the gap (though the crossing (0/−1) lies only 0.17 eV inside the conduction band).", "At a charge of 0, it has 1 Mg at 2.04 Å and 4 Mo at 2.21 to 2.53 Å, where S had 4 Mo at 2.40 to 2.52 Å and 1 Mg at 2.44 Å, and lies 0.3 Å off the site.", "At a charge of −1 and −2, where it isn't stable, the last carriers may be the band's own, which only so small a cell holds near the defect. An electron that might trap itself beside it wasn't sought. Only the nearest neighbours are listed, so longer bonds may be left out.", "The remaining notes are on the crystal's structure and ground state.", "The crystal's relaxation moved far from the starting structure."], "on_the_method": {"known_error": "This sort of defect wasn't checked systematically, but donors' levels deeper than 0.1 eV were 0.4 eV from measured ones on average, and anion vacancies' 0.6 eV; formation energies were 0.5 eV off for Schottky and Frenkel pairs, nearly all in halides, and a like calculation of neutral oxygen vacancies was 0.8 eV off."}}, "run_times": {"this_property": ["Our DFT code, r²SCAN single point (16 atoms, 36 k-points): 9 s on 4 vCPUs (AMD EPYC).", "Our DFT code, HSE06 single point with band energies (16 atoms, 60 k-points, bands at 10 k-points): 6.1 min on 16 vCPUs (Intel Xeon).", "Our DFT code, r²SCAN single point with band energies (16 atoms, 80 k-points, bands at 4 k-points): 5 s on 16 vCPUs (AMD EPYC).", "Our DFT code, r²SCAN DFPT Γ-point phonons, permittivity and Born charges with their ground state (16 atoms, 90 k-points, further k-points of its own for the field's response): 74 s on 16 vCPUs (AMD EPYC).", "pydefect, finite-size charge corrections, 15 runs: 3 to 4 s each on 4 vCPUs (AMD EPYC), summing to 46 s.", "Its runs, timed or not, include those on the perfect crystal, and any on an element, but not those behind its hull of competing phases."]}}